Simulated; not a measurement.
{"formula": "Sr2PtGe", "space_group": "P2_1/m", "property": "surface energy and work function", "of": {"face": "(1 0 3)", "termination": "Sr2PtGe, with Sr2PtGe at 2.37 Å beneath it as cut"}, "method": {"name": "r²SCAN on a slab", "program": "dft", "known_error": "In our r²SCAN tests, work functions were 0.2 eV too low on average and up to 0.7 (37 faces of 16 crystals), and five elements' mean surface energies within 21% of measurement; compounds' are untested."}, "notes": ["The surface stress is rough: in our test on one face of a metal, it went from 0.8 to 1.9 N/m with the mesh and the thickness.", "The slab is bare and stoichiometric. A learned potential (PET-OMat) chose its cut and starting positions, from which r²SCAN relaxed it. A reconstruction may have been missed, and no other thickness was tried.", "The values leave out spin–orbit coupling."], "caution": "Some of these results are doubtful; see the notes after them.", "structure": {"cell": {"a": 5.727, "b": 4.621, "c": 8.797, "beta": 101.54}, "sites": [["Sr", "2e", 0.2117, 0.25, 0.4303], ["Sr", "2e", 0.7238, 0.25, 0.9238], ["Pt", "2e", 0.1795, 0.25, 0.7726], ["Ge", "2e", 0.6768, 0.25, 0.2704]], "relaxed_in": "r²SCAN", "starting_structure": "a calculated one from the Alexandria database", "slab": {"atoms": 40, "thickness_A": 11.9, "surface_cell": {"a": 4.62, "b": 20.81, "gamma": 90.0}}}, "values": {"surface_energy_J_per_m2": 0.84, "work_function_eV": 3.05, "tensile_surface_stress_averaged_over_directions_N_per_m": 1.0, "outer_atoms_move_out_from_slab_middle_A": {"Pt": {"least": -0.27, "greatest": -0.09}, "Sr": {"least": -0.11, "greatest": 0.02}, "Ge": {"least": 0.1, "greatest": 0.24}}}, "ground_state": {"method": "r²SCAN", "program": "dft", "energy_above_hull_meV_per_atom": 21, "magnetic_order": "none"}, "notes_on_the_results": {"notes": ["Those differ slightly, which adds to the error of any difference between the runs, and can by itself fail a check.", "The cut breaks 12.5 Sr–Ge (3.10 to 3.47 Å), 12.5 Sr–Pt (3.05 to 3.49 Å) and 6.2 Sr–Sr (3.93 to 3.95 Å) bonds per nm², for the two new faces together.", "Another cut of this face gives 0.89 J/m²."]}, "run_times": {"this_property": ["The learned potential PET-OMat, first guess at the structure, which DFT may not use (8 atoms): 8 s on 4 vCPUs (Intel Xeon).", "The learned potential PET-OMat, screening and relaxations of candidate slabs, 3 runs (at most 112 atoms): from 28 s (1 face) to 96 s (14 faces) on 16 vCPUs (Intel Xeon), summing to 2.6 min.", "r²SCAN relaxation in a fixed cell, 5 runs (cell with vacuum): from 33 s (16 atoms, 56 k-points, 5 steps) to 3.4 min (40 atoms, 16 k-points, 13 steps) on 16 vCPUs (Intel Xeon), summing to 8.8 min.", "r²SCAN single point (24 atoms, 72 k-points, cell with vacuum): 2.0 min on 16 vCPUs (Intel Xeon).", "r²SCAN single point, 7 runs: from 16 s (8 atoms, 1,008 k-points) to 2.1 min (40 atoms, 36 k-points, cell with vacuum) on 16 vCPUs, summing to 6.2 min.", "Together these used 5.2 vCPU-hours.", "These runs were for 5 cuts of its faces together."]}}